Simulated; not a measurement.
{"formula": "BaGeTeO6", "space_group": "P312", "property": "point defect", "of": {"defect": "Al on Ge's site"}, "method": {"name": "HSE06 supercell at one k-point, with the atoms held where r²SCAN left them after a search in PBEsol, and corrected for its size", "program": "VASP 6.6.1, with our DFT code for the band gap and the permittivities, and pydefect 0.10.1 for the correction", "known_error": "Only two deep acceptors' levels were checked, which were 0.06 and 0.13 eV deeper than measured; it binds localised holes less deeply than our study in r²SCAN, by up to 2 eV in the widest gaps."}, "notes": ["Charges from +1 to −1 were calculated, in a supercell of 72 atoms whose images lie 10.2 Å apart. There, at one mean-value k-point, away from Γ, VASP relaxed eleven defect structures with PBEsol, and then, with r²SCAN, the best at each charge that the defect held. A relaxation stops, often at its first step in the second functional, once it is predicted to gain under 4 meV more in the first or 8 meV in the second, and that gain is counted. One that runs out of steps may have up to 50 meV left. The size correction (after Kumagai and Oba) uses a static permittivity of 7.8 to 10.6 by axis.", "VASP then ran HSE06 on three of the defect's structures and on the perfect cell, with the atoms held. Those are the states that were stable in r²SCAN or might become so, and the hybrid hasn't tested any other charge. The valence-band top is the perfect cell's highest level, moved by r²SCAN's step from its k-point to the true top, and the gap of 5.0 eV is HSE06's by our DFT code. These values leave out spin–orbit coupling, which hardly changes the ground state's gap.", "This Al has no valence electron left to give once the defect's charge is −1, so at +1 the further holes are on the host's atoms. Only the nearest neighbours are listed, so longer bonds may be left out.", "The remaining notes are on the crystal's structure and ground state.", "The gap in r²SCAN is typically 20 to 30% too narrow, by our tests."], "caution": "Some of these results are doubtful; see the notes after them.", "values": {"host_band_gap_eV": 5.03, "stable_charges": [1, 0, -1], "further_charges_may_be_stable": true, "transition_levels": [{"charges": "+1/0", "above_valence_band_eV": 0.55, "below_conduction_band_eV": 4.47}, {"charges": "0/-1", "above_valence_band_eV": 1.26, "below_conduction_band_eV": 3.77}]}, "structure": {"cell": {"a": 5.11, "c": 5.848}, "sites": [["Ba", "1a", 0, 0, 0], ["Ge", "1d", "1/3", "2/3", 0.5], ["Te", "1f", "2/3", "1/3", 0.5], ["O", "6l", 0.0039, 0.3885, 0.6856]], "relaxed_in": "r²SCAN", "starting_structure": "a calculated one, made by putting other elements into a structure from the Materials Project or the Crystallography Open Database and relaxing it with the learned potential PET-OMat"}, "ground_state": {"method": "r²SCAN", "program": "our DFT code", "energy_above_hull_meV_per_atom": 0, "magnetic_order": "none"}, "notes_on_the_results": {"notes": ["As the Fermi level rises through the gap, the defect's charge goes from +1 to 0, then −1. (+1/0) lies 0.55 eV above the valence-band top and 4.47 eV below the conduction-band bottom. (0/−1) lies 1.26 eV above the valence-band top and 3.77 eV below the conduction-band bottom.", "Counting from the valence-band top, the study from r²SCAN's energies, in the same gap, has (0/−1) at 1.92 eV. That study's energy at a charge of 0 isn't plain r²SCAN's, whose self-interaction tends to spread a carrier. The trapped hole's energy is taken from its orbital, as calculated in the same structure without that carrier.", "At a charge of −1, it has 6 O at 1.91 Å, where Ge had 6 O at 1.91 Å. At a charge of 0, with one unpaired electron and 91% of the atoms' spin on two O, it has 6 O at 1.86 to 1.94 Å, where Ge had 6 O at 1.91 Å. At a charge of +1, it has 6 O at 1.81 to 1.96 Å, where Ge had 6 O at 1.91 Å, and lies 0.3 Å off the site, and two O have formed a bond of 1.57 Å.", "At a charge of 0, HSE06 leaves a force of 0.7 eV/Å, net of any in the perfect cell, on an atom, so that state might gain up to some tenths of an eV by relaxing. With self-interaction taken out, the study in r²SCAN traps a hole 1.92 eV from the valence-band top, at a charge of 0. Methods can differ by half an eV or more on such a carrier, even on one structure.", "No starting structure put a second hole into the first one's distortion, so a state with two may lie lower than any here, which would deepen its level or add one.", "In the study in r²SCAN, the last hole at a charge of +1 is bound hardly more deeply, if at all, than one that traps itself in the perfect crystal, which gains 0.95 eV with its self-interaction avoided. So it may belong or pass to the host, and that charge may not be stable. HSE06 often makes so wide a gap too narrow, by a few tenths of an eV or, in the widest, by over 2 eV, so levels may lie further from one edge or both than is given, and one just inside the true gap may be missed.", "Another form of this crystal is 3 meV per atom lower, so this one may be unstable to a distortion that this supercell can't hold."]}, "run_times": {"this_property": ["Our DFT code, r²SCAN single point (9 atoms, 81 k-points): 8 s on 4 vCPUs (Intel Xeon).", "Our DFT code, HSE06 single point with band energies (9 atoms, 4×4×4 k-mesh, bands at 1 k-point): 23 s on 16 vCPUs (AMD EPYC).", "Our DFT code, r²SCAN single point with band energies (9 atoms, 180 k-points, bands at 4 k-points): 15 s on 4 vCPUs (AMD EPYC).", "Our DFT code, r²SCAN DFPT Γ-point phonons, permittivity and Born charges with their ground state (9 atoms, 81 k-points, further k-points of its own for the field's response): 20 s on 16 vCPUs (AMD EPYC).", "pydefect, finite-size charge corrections, 19 runs: 2 to 3 s each on 4 vCPUs, summing to 44 s.", "Its runs, timed or not, include those on the perfect crystal, and the semilocal search for the defect's structures."]}}